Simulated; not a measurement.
{"formula": "Fe3Al2Si4", "space_group": "Cmcm", "property": "a calculation that gave no result", "of": {"calculation": "a search for hops in a learned potential", "settings": {"ion": "Si", "by": "vacancy"}}, "method": {"name": "a search for hops in a learned potential, for the crystal as relaxed in r²SCAN", "program": "UPET 0.3.1, and the DFT code"}, "notes": ["The remaining notes are on the crystal's structure and ground state.", "r²SCAN puts the magnetic metals Cr, Fe and Co too low in energy beside many of their compounds, so one that has been made can seem unstable, most of all where that element is among its competing phases."], "structure": {"cell": {"a": 3.626, "b": 12.121, "c": 9.977}, "sites": [["Fe", "4c", 0, 0.1471, 0.25], ["Fe", "8f", 0, 0.35, 0.1258], ["Al", "8f", 0, 0.4425, 0.6097], ["Si", "4c", 0, 0.7585, 0.25], ["Si", "4c", 0, 0.9539, 0.25], ["Si", "8f", 0, 0.1809, 0.0134]], "relaxed_in": "r²SCAN", "starting_structure": "a measured one from the Crystallography Open Database"}, "ground_state": {"method": "r²SCAN", "program": "dft", "energy_above_hull_meV_per_atom": 26, "magnetic_order": "none"}, "notes_on_the_results": {"notes": ["No barrier is given for Si by vacancies, since the search in the learned potential failed to reach the saddle of a hop that may decide the barrier, and a second search, in PET-OMat, gave no sound path either. So DFT had no sound path to calculate. The search ran in the learned potential PET-MAD, in a supercell of 54 atoms that repeats every 8.1 Å, with the crystal's lattice held. The vacancy and its saddles were then relaxed again in a cell of 324 atoms (15.7 Å), whose energies are given. The vacancy is lowest at Si2. It is 0.28 eV higher at Si1 and 0.35 eV higher at Si3. Energies are counted from the vacancy's lowest form. The vacancy's lowest hops are one from Si2 to Si1, of 2.37 Å along b, with its saddle at 0.30 eV; one from Si1 to Si3, of 2.73 Å in the bc plane, at 0.97 eV; one from Si3 to Si3, of 2.48 Å, at 1.13 eV (0.94 in the smaller cell); one from Si2 to Si3, of 3.09 Å along ⟨012⟩, at 1.31 eV; one from Si1 to Si3, of 3.12 Å, at 2.77 eV. Of 18 candidate hops, 12 were followed to a saddle. As the potential relaxes them, without DFT, the hops that it followed to a saddle cross the crystal in the ac plane at 1.13 eV, which is at best an upper limit. That figure doesn't count as a value. Halfway along, and roughly relaxed by the potential in the smaller cell, one hop whose saddle wasn't reached lies at 2.97 eV. The search broke down there, so that is no result. Its band had its highest image at 3.97 eV when given up, which is no result either. The search was then repeated with PET-OMat as the potential. As the potential relaxes them, without DFT, the hops that it followed to a saddle cross the crystal in the ac plane at 1.13 eV, which is at best an upper limit. That figure doesn't count as a value. Halfway along, and roughly relaxed by the potential in the smaller cell, one hop whose saddle wasn't reached lies at 0.40 eV. The search broke down there, so that is no result. Its band had its highest image at 6.25 eV when given up, which is no result either. Every barrier, place, length and energy here, but the perfect crystal's, comes from structures that the learned potential relaxed and DFT didn't. Fixed settings of the search for hops, unless a run says otherwise: BFGS relaxes the defect's forms to 0.015 eV/Å or for 150 steps, whichever comes first. Each hop is first relaxed halfway along, in up to 5 of the roomiest ways past the atoms in between. Only hops that may bear on a barrier, and a few more, get a band, by one of those ways. Another way gets one only if its middle lies below that band's top, so a lower way can be missed. A band starts with 5 to 9 images between its ends, and has springs of 1 eV/Å² and the improved tangent. FIRE moves it to 0.3 eV/Å or for 25 steps, and then, with its top image climbing and looser limits for the others, to 0.04 eV/Å or for 80 steps. A band that passes a resting place is split there. A top image that hasn't settled is then moved on its own, by BFGS. A hop is given up if its ends relax to other places, if over 0.12 eV/Å is left on its top image, or if an atom jumps over 2.2 Å between images. In a larger cell BFGS relaxes each form and saddle to 0.01 eV/Å or for 110 steps, with a saddle kept from moving along its band. Any band still running 120 minutes into the search is stopped, and so is any relaxation at 180 minutes. Within one search, any second potential only recalculates the energies, with no atom moved, and its figures aren't given here."]}, "run_times": {"this_calculation": ["The learned potential PET-MAD, relaxations and nudged elastic bands for a vacancy's hops, then single points of the smaller cell in PET-OMat (53 atoms, at least 12 paths, minima and saddles relaxed again with 323 atoms): 54 min on 16 vCPUs (AMD EPYC).", "The learned potential PET-OMat, relaxations and nudged elastic bands for a vacancy's hops, then single points of the smaller cell in PET-MAD (53 atoms, at least 13 paths, minima and saddles relaxed again with 323 atoms): 23 min on 16 vCPUs (Intel Xeon).", "Together these used 21 vCPU-hours."]}}